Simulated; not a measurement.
{"formula": "ZnGa2O4", "space_group": "Fd-3m", "property": "relaxed structure and ground state", "method": {"name": "r²SCAN0", "program": "dft", "in_general": "The crystal is relaxed with density functional theory in a plane-wave PAW code, using r²SCAN0, a hybrid of r²SCAN with a quarter of exact exchange, with spin. DFT starts from a learned potential's guess (PET-MAD or PET-OMat) where that lies near the starting structure, and from the starting structure too where the guess goes far. A few collinear magnetic orders are tried wherever a moment survives, and the relaxation keeps the starting symmetry unless such an order lowers it. All this is at 0 K, for perfectly ordered crystals, without zero-point energy, spin–orbit coupling, a Hubbard U or long-range dispersion forces. Here r²SCAN relaxes each crystal first and searches its magnetic orders. r²SCAN0 then relaxes it again on a coarser k-mesh, and its energy is corrected to the usual mesh by the change that r²SCAN shows between the two. In HSE06, where we tested it, that leaves an error of about 2 meV per atom in an insulator, and up to 20 in a metal. Where both functionals give a crystal no moments and a gap of over 0.15 eV, and r²SCAN shows that the coarser mesh displaces its structure, that is corrected in the same way."}, "values": {"volume_Å3_per_atom": 10.1, "density_g_per_cm3": 6.31, "formation_energy_eV_per_atom": -2.082, "band_gap_eV": 5.73, "least_direct_gap_eV": 5.94, "magnetic_order": "none"}, "structure": {"origin_choice": 2, "cell": {"a": 8.27}, "sites": [["Zn", "8a", 0.125, 0.125, 0.125], ["Ga", "16d", 0.5, 0.5, 0.5], ["O", "32e", 0.2619, 0.2619, 0.2619]], "relaxed_in": "r²SCAN0", "starting_structure": "a calculated one from the Materials Project", "before_relaxation": {"space_group": "Fd-3m", "origin_choice": 2, "cell": {"a": 8.342}, "sites": [["Zn", "8a", 0.125, 0.125, 0.125], ["Ga", "16d", 0.5, 0.5, 0.5], ["O", "32e", 0.2615, 0.2615, 0.2615]]}}, "notes_on_the_results": {"notes": ["Relaxed ZnGa₂O₄: space group Fd-3m, 14 atoms in the primitive cell, 10.10 Å³ per atom, 6.31 g/cm³", "Neighbours: Zn has 4 O at 1.96 Å [ZnO₄ tetrahedron]. Ga has 6 O at 1.97 Å [GaO₆ octahedron, angles 84 to 96°]. O has 1 Zn at 1.96 Å and 3 Ga at 1.97 Å. The shortest Ga–Ga distance is 2.92 Å, Zn–Ga 3.43 Å and Zn–Zn 3.58 Å.", "Formation energy: −2.082 eV per atom, from hcp Zn (space group P6_3/mmc), α-Ga (space group Cmce) and O₂ molecules.", "Magnetism: no moments.", "r²SCAN had relaxed the crystal to 10.31 Å³ per atom.", "Band gap (r²SCAN0): 5.73 eV, indirect, from a point near k = (0.56, 0.56, 0) to Γ. The least direct gap is 5.94 eV, at Γ. On this structure r²SCAN's gap is 3.40 eV, and its least direct gap is 3.59 eV. Here k is in the reciprocal axes of the conventional cell."]}, "run_times": {"this_calculation": ["r²SCAN single point, 4 runs (14 atoms): from 2 s (3×3×3 k-mesh) to 11 s (4×4×4 k-mesh, spin-polarised) on 4 vCPUs (Intel Xeon), summing to 23 s.", "r²SCAN relaxation (14 atoms, 4×4×4 k-mesh, 4 steps): 6 s on 4 vCPUs (AMD EPYC).", "r²SCAN0 relaxation (14 atoms, 3×3×3 k-mesh, 4 steps): 69 s on 16 vCPUs (Intel Xeon).", "r²SCAN single point with band energies, 2 runs (14 atoms, 4×4×4 k-mesh): 3 s (bands at 9 k-points) and 5 s (bands at 33 k-points) on 4 vCPUs (Intel Xeon).", "r²SCAN0 single point with band energies (14 atoms, 4×4×4 k-mesh, bands at 1 k-point): 19 s on 16 vCPUs (Intel Xeon).", "Together these used 26 vCPU-minutes."]}}